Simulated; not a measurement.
{"formula": "CsRhMo2O8", "space_group": "P-3m1", "property": "refractive index and optical absorption", "method": {"name": "r²SCAN by independent particles, moved to HSE06's gap, without excitons, local fields, phonons or spin–orbit coupling", "program": "dft", "known_error": "In our tests on 54 crystals with direct gaps over 1.2 eV, it missed the refractive index measured below the gap by 3% on average, while Abbe numbers were about a quarter too high, and absorption near the edge was often only half the measured."}, "notes": ["If this gap lies between the filled and the empty d levels of Rh, excitations within that shell can absorb light far below it.", "The onsets share the error of HSE06's gap. In our tests on 13 compounds of Ru, Rh or Os without moments, to which it gave under 2.3 eV, HSE06's gap was always wider than the measured one, by 0.35 eV on average.", "The remaining notes are on the crystal's structure and ground state.", "In our tests on compounds of Rh, Ir, Pd, Pt or Au with oxygen or a halogen, the gap in r²SCAN was typically 30 to 50% narrower than HSE06's, which may itself be too wide."], "values": {"refractive_index_at_long_wavelengths": 2.0, "electronic_permittivity": 4.0, "refractive_index_at_589_nm": 2.08, "refractive_index_at_589_nm_by_polarisation": {"across c": 2.12, "along c": 1.99}, "birefringence_at_long_wavelengths": 0.096, "birefringence_at_589_nm": 0.138, "abbe_number": 16, "onset_of_direct_absorption_at_1_per_μm_eV": 3.62, "onset_above_band_gap_eV": 0.16, "onset_of_direct_absorption_at_10_per_μm_eV": 3.62, "direct_absorption_at_589_nm_per_μm": 0, "efficiency_of_an_ideal_solar_cell_0.5_μm_thick_by_direct_absorption_percent": 0.8}, "structure": {"cell": {"a": 5.721, "c": 8.01}, "sites": [["Cs", "1a", 0, 0, 0], ["Rh", "1b", 0, 0, 0.5], ["Mo", "2d", "1/3", "2/3", 0.2885], ["O", "2d", "1/3", "2/3", 0.0732], ["O", "6i", 0.162, 0.838, 0.3547]], "relaxed_in": "r²SCAN", "starting_structure": "a calculated one from the Open Quantum Materials Database"}, "ground_state": {"method": "r²SCAN", "program": "dft", "energy_above_hull_meV_per_atom": 11, "magnetic_order": "none"}, "notes_on_the_results": {"notes": ["Every transition is moved up by 1.40 eV, which makes the least direct gap 3.62 eV, as in HSE06. The band gap in HSE06 is 3.45 eV, and without phonons nothing is absorbed between the two.", "The transition across r²SCAN's least direct gap, at L, is forbidden or nearly so: its Kane energy 2|p|²/m is under 0.01 eV. The first transition at that point whose mean Kane energy is 1 eV or more lies 1.19 eV higher. But absorption is strong just above that gap, so the transition across the least direct gap doesn't describe the edge.", "Some polarisation reaches 1 per μm at 3.62 eV, and at 3.87 eV all of them do, a spread of 0.25 eV. By axis, it is first reached at 3.62 eV across c and 3.87 eV along c.", "Up to 11 eV, the mean ε₂, smoothed by 0.1 eV, has 5 peaks, of which the lowest in energy and the most prominent are 1.2 at 4.3 eV, 5.5 at 5.1 eV, 7.2 at 6.6 eV and 4.3 at 9.1 eV.", "The remaining notes are on the crystal's structure and ground state.", "The crystal lies 11 meV per atom above another structure of this formula, one built by analogy with a form of CsMnMo₂O₈, in space group C2/m."]}, "run_times": {"this_property": ["HSE06 single point with band energies (12 atoms, 48 k-points, bands at 5 k-points): 18 s on 16 vCPUs (AMD EPYC).", "r²SCAN single point with independent-particle optics (12 atoms, 100 k-points, 111 bands, k·p interpolation between the k-points): 80 s on 4 vCPUs (Intel Xeon).", "r²SCAN single point with independent-particle optics (12 atoms, 100 k-points, 1 k-point for the optics, 35 empty bands): 26 s on 4 vCPUs (Intel Xeon).", "Together these used 12 vCPU-minutes."]}}